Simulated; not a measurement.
{"formula": "CaIn2F8", "space_group": "C2/m", "property": "refractive index and optical absorption", "method": {"name": "r²SCAN by independent particles, moved to HSE06's gap, without excitons, local fields, phonons or spin–orbit coupling", "program": "dft", "known_error": "In our tests on 54 crystals with direct gaps over 1.2 eV, it missed the refractive index measured below the gap by 3% on average, while Abbe numbers were about a quarter too high, and absorption near the edge was often only half the measured."}, "notes": ["The onsets rest on HSE06's gap, which is too narrow in such halides, and leave out excitons, which lower a real edge and so take back part of that error. In our tests on five, that gap lay from 1.5 eV under the measured edge of absorption to 0.3 above it.", "The remaining notes are on the crystal's structure and ground state.", "The gap of a halide in r²SCAN is typically 25 to 35% too narrow, by our tests."], "structure": {"cell": {"a": 8.886, "b": 6.689, "c": 5.512, "beta": 103.21}, "sites": [["Ca", "2a", 0, 0, 0], ["In", "4i", 0.3192, 0, 0.5561], ["F", "4i", 0.1883, 0, 0.811], ["F", "4i", 0.438, 0, 0.2683], ["F", "8j", 0.1433, 0.1921, 0.3206]], "relaxed_in": "r²SCAN", "starting_structure": "a calculated one from the Alexandria database"}, "values": {"refractive_index_at_long_wavelengths": 1.46, "electronic_permittivity": 2.14, "refractive_index_at_589_nm": 1.47, "refractive_index_at_589_nm_by_polarisation": {"along b": 1.46, "at 30° from c": 1.46, "at 17° from a": 1.49}, "birefringence_at_long_wavelengths": 0.026, "birefringence_at_589_nm": 0.027, "abbe_number": 81, "onset_of_direct_absorption_at_1_per_μm_eV": 6.99, "onset_above_band_gap_eV": 0.09, "onset_of_direct_absorption_at_10_per_μm_eV": 7.84, "direct_absorption_at_589_nm_per_μm": 0, "efficiency_of_an_ideal_solar_cell_0.5_μm_thick_by_direct_absorption_percent": 0.0}, "ground_state": {"method": "r²SCAN", "program": "dft", "energy_above_hull_meV_per_atom": 33, "magnetic_order": "none"}, "notes_on_the_results": {"notes": ["Every transition is moved up by 1.45 eV, which makes the least direct gap 6.91 eV, as in HSE06. That is also its band gap, to within 0.02 eV.", "The transition across r²SCAN's least direct gap, at Γ, is weak: its Kane energy 2|p|²/m is 0.40 eV, as a mean over polarisations. The first transition at that point whose mean Kane energy is 1 eV or more lies 0.39 eV higher.", "Some polarisation reaches 1 per μm at 6.96 eV, and at 7.55 eV all of them do, a spread of 0.59 eV. The first polarisation lies at 49° from c and the last at 28° from a, 83° apart.", "Up to 14 eV, the mean ε₂, smoothed, has peaks of 1.0 at 9.9 eV and 2.0 at 12.8 eV."]}, "run_times": {"this_property": ["HSE06 single point with band energies (11 atoms, 36 k-points, bands at 4 k-points): 9 s on 16 vCPUs (AMD EPYC).", "r²SCAN single point with independent-particle optics, 2 runs (11 atoms, 5×5×5 k-mesh): 16 s (1 k-point for the optics, 27 empty bands) and 4.0 min (40 empty bands) on 4 vCPUs (AMD EPYC).", "Together these used 19 vCPU-minutes."]}}